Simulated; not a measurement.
{"material": "amorphous SiO₂/largely crystalline HfO₂ with an oxide layer of 75% Zr and 25% Sr", "family": "dipole layers between amorphous silica and largely crystalline hafnia", "design": {"dopant": "Sr", "codopant": "Zr", "share": 75}, "added_cations_1e14_per_cm2": {"Sr": 1.81, "Zr": 5.44}, "method": "Learned potentials made this structure. NEP89 quenched the two films, and PET-MAD relaxed them, and then, with every mass set to 25 u, melted the middle of the stack at 5000 K, held it at 3200 K for 4.5 ps, cooled it to 1400 K in 9 ps and then to 100 K, and relaxed it. r²SCAN at 500 eV (PAW, Γ point, dipole correction) then relaxed it for up to 12 steps, towards 0.12 eV/Å. Atoms tagged 0 stayed where the potentials put them, and those tagged 2 moved as one body. The undoped stacks' and crystalline oxides' values were calculated beforehand in the DFT code, with the same PAW files. A threshold shift is the vacuum step of a blank, which is the same stack with a layer of HfO₂, less this stack's.", "check_against_measurements": "This method missed its check: for six elements, differences between mean shifts were 0.32 V off, where 0.25 was allowed and predicting no change gives 0.44. That supports a large change's direction, and not its size. The other quantities are unchecked. Measured with Sr alone, in other stacks: the most negative of five caps of unknown dose (Kirsch et al., Applied Physics Letters, 2008), whose shifts were 0.25 to 0.6 V in size (Sivasubramani et al., VLSI Symposium 2007). No measured shift was compared for Zr.", "limits": "There is no silicon channel, gate metal or fixed charge, and the layer was put at the interface by hand. The potentials have no explicit long-range electrostatics. PET-MAD's energies favour large dipoles more than r²SCAN's do, so it probably exaggerates differences between layers. The slab's free faces can set its gap. The melt's height is fixed by an assumed volume for each oxide, which the added thickness mostly repeats.", "note": "This is one small glass. Its step scatters from glass to glass by 0.6 to 1.2 V, depending on the layer, so only the mean of many is a prediction. A state's shares are as the DFT code divides it among the atoms, and another division would give other shares.", "zero_of_the_shifts": "The blank only adds HfO₂ to HfO₂, which should shift nothing, yet its vacuum step lies 0.26 ± 0.05 V from that of the stack with no layer, for an unknown cause. So the zero of these shifts is unsure by about that much, and those from the blank were mostly more negative than the measured ones.", "threshold_shift_of_all_cells_V": {"mean": -0.429, "standard_error": 0.064, "cells": 127, "mean_from_the_stack_with_no_layer": -0.161}, "r2SCAN": {"vacuum_step_hafnia_less_silica_eV": -2.278, "slab_gap_eV": 3.875, "highest_filled_state_shares": {"O": 0.96, "Si": 0.01, "Hf": 0.01, "Zr": 0.01, "Sr": 0.0}, "lowest_empty_state_shares": {"O": 0.4, "Si": 0.0, "Hf": 0.6, "Zr": 0.01, "Sr": 0.0}, "threshold_shift_V": 0.86, "largest_force_left_eV_per_angstrom": 0.078, "dopants": {"Sr": {"effective_coordination_number": 6.48, "oxygen_bond_angstrom": 2.568, "share_of_its_oxygens_on_Si": 0.45, "share_of_its_oxygens_on_Hf": 0.64}, "Zr": {"effective_coordination_number": 4.99, "oxygen_bond_angstrom": 2.048, "share_of_its_oxygens_on_Si": 0.37, "share_of_its_oxygens_on_Hf": 0.59}}, "Si_O_Si_bridges": 41, "oxygens_on_one_Si": 14, "O_O_bonds": 0}, "structure_from_the_learned_potentials": {"cell_angstrom": [10.5, 10.5, 29.0], "elements": "O O O O O O Si O O O O O Si Si O O Si O O Si O O Si Si O O O Si O Si Si O O O O O Si O O O Si O O Si Si Si O Si Si Si Si Si O O Si Si O O O O O Si O O Si O O O O O O O Hf O Hf Hf O Hf Hf Hf O Hf O O O O O O O Hf Hf O Hf Hf O O O O Hf O O O Hf O O O O Hf O O O O O Hf O O O Hf Hf Hf O Hf O O O Hf Hf O O O O O O O O O O Hf Hf O O O Hf O O Zr O O Zr O O O O O Zr O O O Sr O Zr Sr Zr Zr O O", "tags": "1101110100001111010000111111010101100110101000101111100111111001100000012111212122221221212121112122112121121112211121111222212211221222212111221111111111111111111111", "positions_angstrom": [[1.187, 10.48, 13.538], [1.399, 6.175, 16.315], [5.738, 10.232, 6.15], [1.802, 3.362, 16.612], [10.283, 5.846, 13.724], [6.226, 10.206, 12.744], [6.43, 6.566, 7.378], [2.903, 4.83, 13.211], [1.25, 0.537, 7.263], [0.655, 1.933, 5.143], [3.642, 8.702, 6.588], [6.142, 5.999, 8.9], [6.838, 3.767, 12.888], [4.986, 6.588, 9.866], [10.042, 1.381, 8.967], [3.392, 6.651, 18.387], [0.728, 7.141, 7.779], [2.296, 1.784, 9.282], [9.621, 7.134, 5.233], [8.644, 1.46, 8.118], [10.139, 5.967, 7.537], [3.02, 0.403, 5.47], [2.946, 4.914, 11.491], [7.686, 0.176, 12.18], [5.159, 7.587, 13.587], [6.49, 3.39, 11.344], [9.904, 7.225, 11.247], [9.727, 4.355, 13.75], [0.461, 9.756, 5.038], [8.99, 8.054, 12.303], [0.999, 1.764, 8.3], [4.237, 5.371, 10.684], [2.16, 6.698, 7.127], [1.054, 7.531, 9.308], [5.039, 2.11, 9.668], [4.944, 6.432, 6.664], [1.363, 0.512, 5.647], [7.599, 2.497, 8.895], [6.745, 9.733, 15.379], [7.773, 0.113, 7.891], [3.793, 1.069, 9.455], [8.379, 9.39, 5.721], [8.334, 0.91, 13.46], [7.14, 9.61, 6.778], [4.124, 10.233, 6.528], [3.674, 7.267, 7.299], [0.178, 1.622, 15.119], [10.28, 2.947, 6.128], [0.954, 7.247, 10.878], [6.516, 6.691, 13.512], [1.93, 9.068, 13.262], [6.587, 2.277, 10.165], [9.327, 4.101, 15.304], [0.056, 8.493, 7.184], [9.87, 8.713, 5.731], [1.564, 1.012, 14.715], [1.858, 8.068, 14.545], [1.733, 8.36, 11.808], [8.445, 4.038, 12.85], [9.808, 8.416, 13.637], [7.29, 0.996, 10.855], [9.252, 5.818, 6.18], [8.962, 2.128, 6.666], [5.498, 7.687, 10.876], [2.077, 3.369, 13.06], [9.746, 4.379, 5.537], [3.961, 7.389, 8.894], [6.796, 8.162, 7.442], [7.65, 5.815, 6.586], [4.055, 0.388, 8.021], [0.745, 3.134, 7.443], [3.907, 10.462, 10.622], [5.251, 6.675, 22.432], [0.098, 1.783, 18.305], [6.857, 3.247, 19.84], [0.046, 7.22, 15.096], [5.25, 2.791, 23.906], [6.988, 8.411, 19.85], [3.501, 4.087, 23.536], [3.647, 2.627, 16.374], [1.751, 2.792, 23.908], [7.002, 9.338, 23.533], [0.001, 0.308, 22.147], [7.001, 2.837, 21.951], [3.463, 9.581, 13.347], [5.254, 8.043, 23.903], [5.251, 10.484, 23.958], [1.816, 4.201, 19.663], [3.499, 2.836, 21.951], [10.481, 3.084, 19.871], [3.501, 9.338, 23.533], [10.425, 6.942, 18.499], [6.999, 4.087, 23.535], [1.796, 0.353, 18.546], [7.005, 9.743, 18.12], [8.713, 4.212, 20.202], [3.501, 0.309, 22.144], [7.211, 7.09, 18.275], [8.749, 6.674, 22.433], [0.004, 8.088, 21.947], [3.548, 9.718, 18.175], [8.929, 1.658, 20.256], [0.001, 9.335, 23.534], [1.75, 1.654, 20.265], [3.502, 5.56, 22.146], [1.744, 6.989, 20.28], [5.02, 4.269, 19.691], [1.751, 6.673, 22.431], [8.738, 9.485, 19.998], [8.566, 1.441, 16.617], [10.219, 4.387, 18.164], [8.752, 8.042, 23.904], [8.751, 10.484, 23.962], [5.346, 5.857, 18.147], [7.059, 4.592, 18.262], [7.643, 7.184, 12.469], [0.002, 2.835, 21.953], [8.762, 0.508, 18.54], [0.036, 8.411, 19.86], [3.452, 3.073, 19.941], [5.214, 1.21, 16.452], [5.252, 1.424, 22.433], [3.502, 8.087, 21.949], [1.751, 5.233, 23.959], [5.251, 5.233, 23.96], [3.524, 8.21, 19.778], [1.751, 1.424, 22.435], [8.752, 2.793, 23.908], [5.315, 6.959, 20.127], [5.262, 9.507, 20.009], [8.747, 5.233, 23.962], [7.0, 5.56, 22.146], [1.834, 9.48, 20.021], [7.005, 8.088, 21.948], [1.751, 8.042, 23.902], [7.004, 0.312, 22.145], [1.752, 10.483, 23.961], [5.319, 0.507, 18.562], [0.0, 4.087, 23.537], [3.486, 1.878, 18.28], [5.143, 1.725, 20.3], [9.219, 7.872, 16.4], [8.753, 1.425, 22.436], [10.499, 5.56, 22.148], [6.386, 2.727, 14.059], [8.724, 5.697, 18.788], [1.682, 5.818, 11.106], [8.701, 6.971, 20.367], [7.234, 1.157, 15.114], [2.395, 0.608, 16.062], [0.061, 9.82, 18.265], [0.492, 3.446, 13.203], [2.635, 2.247, 14.138], [6.038, 5.161, 13.188], [1.536, 5.772, 18.242], [5.269, 7.292, 16.685], [7.277, 6.659, 14.937], [8.568, 9.456, 11.609], [3.625, 6.171, 15.106], [2.56, 3.305, 11.493], [4.804, 9.203, 11.928], [4.257, 9.443, 15.635], [7.26, 8.069, 16.324], [10.298, 2.905, 16.522], [6.978, 1.735, 18.614], [4.429, 4.4, 16.834]]}, "structure_after_r2SCAN": {"cell_angstrom": [10.5, 10.5, 29.0], "elements": "O O O O O O Si O O O O O Si Si O O Si O O Si O O Si Si O O O Si O Si Si O O O O O Si O O O Si O O Si Si Si O Si Si Si Si Si O O Si Si O O O O O Si O O Si O O O O O O O Hf O Hf Hf O Hf Hf Hf O Hf O O O O O O O Hf Hf O Hf Hf O O O O Hf O O O Hf O O O O Hf O O O O O Hf O O O Hf Hf Hf O Hf O O O Hf Hf O O O O O O O O O O Hf Hf O O O Hf O O Zr O O Zr O O O O O Zr O O O Sr O Zr Sr Zr Zr O O", "tags": "1101110100001111010000111111010101100110101000101111100111111001100000012111212122221221212121112122112121121112211121111222212211221222212111221111111111111111111111", "positions_angstrom": [[1.132, 10.554, 13.557], [1.374, 6.31, 16.383], [5.738, 10.232, 6.15], [1.723, 3.442, 16.622], [10.222, 5.906, 13.869], [6.211, 10.207, 12.73], [6.43, 6.566, 7.378], [2.875, 4.856, 13.207], [1.25, 0.537, 7.263], [0.655, 1.933, 5.143], [3.642, 8.702, 6.588], [6.142, 5.999, 8.9], [6.776, 3.858, 12.848], [4.968, 6.568, 9.864], [10.041, 1.38, 8.967], [3.326, 6.753, 18.475], [0.728, 7.141, 7.779], [2.297, 1.793, 9.28], [9.621, 7.134, 5.233], [8.644, 1.46, 8.118], [10.139, 5.967, 7.537], [3.02, 0.403, 5.47], [2.888, 4.946, 11.485], [7.657, 0.247, 12.21], [5.059, 7.659, 13.584], [6.468, 3.456, 11.305], [9.892, 7.305, 11.346], [9.626, 4.425, 13.797], [0.461, 9.756, 5.038], [8.958, 8.153, 12.369], [0.999, 1.764, 8.3], [4.179, 5.346, 10.645], [2.16, 6.698, 7.127], [1.004, 7.544, 9.321], [5.032, 2.128, 9.66], [4.944, 6.432, 6.664], [1.363, 0.512, 5.647], [7.599, 2.506, 8.885], [6.708, 9.824, 15.413], [7.773, 0.113, 7.891], [3.792, 1.085, 9.44], [8.379, 9.39, 5.721], [8.26, 1.001, 13.504], [7.14, 9.61, 6.778], [4.124, 10.233, 6.528], [3.674, 7.267, 7.299], [0.1, 1.67, 15.166], [10.28, 2.947, 6.128], [0.924, 7.328, 10.903], [6.423, 6.767, 13.502], [1.922, 9.172, 13.261], [6.578, 2.319, 10.149], [9.164, 4.082, 15.313], [0.056, 8.493, 7.184], [9.87, 8.713, 5.731], [1.491, 1.09, 14.737], [1.841, 8.166, 14.543], [1.717, 8.458, 11.808], [8.377, 4.178, 12.834], [9.724, 8.5, 13.74], [7.279, 1.065, 10.885], [9.252, 5.818, 6.18], [8.962, 2.128, 6.666], [5.449, 7.653, 10.911], [1.985, 3.434, 13.064], [9.746, 4.379, 5.537], [3.961, 7.389, 8.894], [6.796, 8.162, 7.442], [7.65, 5.815, 6.586], [4.055, 0.388, 8.021], [0.745, 3.134, 7.443], [3.904, 10.476, 10.606], [5.164, 6.828, 22.47], [0.008, 1.895, 18.354], [6.786, 3.379, 19.873], [0.014, 7.322, 15.156], [5.163, 2.944, 23.944], [6.904, 8.53, 19.879], [3.413, 4.24, 23.574], [3.568, 2.722, 16.394], [1.664, 2.944, 23.946], [6.915, 9.491, 23.571], [-0.086, 0.461, 22.185], [6.913, 2.99, 21.989], [3.44, 9.721, 13.336], [5.166, 8.196, 23.942], [5.163, 10.636, 23.996], [1.733, 4.315, 19.698], [3.412, 2.989, 21.989], [10.393, 3.224, 19.898], [3.414, 9.49, 23.571], [10.37, 7.056, 18.579], [6.911, 4.24, 23.574], [1.713, 0.468, 18.596], [6.918, 9.856, 18.16], [8.642, 4.365, 20.217], [3.414, 0.462, 22.182], [7.092, 7.203, 18.308], [8.662, 6.826, 22.472], [-0.083, 8.24, 21.985], [3.461, 9.827, 18.222], [8.829, 1.81, 20.296], [-0.086, 9.488, 23.573], [1.672, 1.784, 20.306], [3.415, 5.712, 22.185], [1.667, 7.131, 20.335], [4.933, 4.39, 19.73], [1.663, 6.826, 22.469], [8.652, 9.618, 20.041], [8.483, 1.527, 16.669], [10.143, 4.501, 18.169], [8.664, 8.195, 23.943], [8.663, 10.637, 24.001], [5.253, 5.966, 18.18], [6.972, 4.707, 18.303], [7.593, 7.311, 12.536], [-0.086, 2.988, 21.992], [8.668, 0.631, 18.587], [-0.046, 8.544, 19.902], [3.377, 3.186, 19.972], [5.148, 1.316, 16.47], [5.165, 1.577, 22.471], [3.415, 8.239, 21.987], [1.663, 5.386, 23.997], [5.163, 5.386, 23.998], [3.446, 8.345, 19.821], [1.664, 1.576, 22.473], [8.665, 2.945, 23.946], [5.236, 7.096, 20.188], [5.179, 9.641, 20.054], [8.66, 5.386, 24.0], [6.912, 5.712, 22.184], [1.749, 9.616, 20.07], [6.917, 8.24, 21.986], [1.663, 8.194, 23.94], [6.916, 0.464, 22.184], [1.664, 10.635, 23.999], [5.238, 0.619, 18.599], [-0.087, 4.24, 23.576], [3.409, 1.987, 18.306], [5.052, 1.853, 20.34], [9.099, 7.721, 16.483], [8.666, 1.577, 22.475], [10.411, 5.712, 22.186], [6.321, 2.83, 14.032], [8.644, 5.838, 18.781], [1.658, 5.911, 11.169], [8.595, 7.099, 20.391], [7.161, 1.274, 15.145], [2.34, 0.695, 16.075], [-0.019, 9.928, 18.296], [0.411, 3.542, 13.26], [2.546, 2.318, 14.14], [5.962, 5.254, 13.102], [1.47, 5.894, 18.304], [5.156, 7.406, 16.72], [7.09, 6.686, 14.972], [8.596, 9.559, 11.66], [3.57, 6.243, 15.095], [2.418, 3.36, 11.483], [4.771, 9.222, 11.92], [4.196, 9.549, 15.64], [7.159, 8.118, 16.328], [10.218, 2.978, 16.549], [6.889, 1.856, 18.661], [4.343, 4.499, 16.871]]}, "run_times": ["melt and quench of 2 cells with the learned potential PET-MAD, 64 runs (166 atoms): 2,000 to 5,212 s each on 4 vCPUs (AMD EPYC, Intel Xeon).", "r²SCAN relaxation, 128 runs (166 atoms): 101 to 847 s each on 16 vCPUs (AMD EPYC, Intel Xeon).", "HSE06 single point, 4 runs (166 atoms): 490 to 643 s each on 16 vCPUs (AMD EPYC)."]}